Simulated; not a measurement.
{"formula": "PdIn6Bi2", "space_group": "P-62m", "property": "orbital make-up of the electronic states", "method": {"name": "r²SCAN+rVV10, with Löwdin's projections of the states", "program": "our DFT code", "known_error": "In our tests on 61 crystals, our DFT code and VASP agreed within 0.05 eV on a centre and 1 point on a share nine times in ten, but another choice of orbitals often changes a share by 10 to 60% of itself, and typically moves a centre by 0.1 eV, or by 0.3 for an early metal's d and 0.7 for a metal's p."}, "notes": ["Our DFT code projects the states on free atoms' orbitals, made orthogonal by Löwdin's method, and our own script averages over energy, so counts and shares are approximate.", "A shell's centre is the mean energy of the middle 80% of its filled states, over all its element's atoms, and its marks are the means around their 10% and 90% points. Its count includes its share of the bonds, so a formally empty shell has one too.", "Energies are from the Fermi level, and states are counted down to −12 eV, or −17 for In 5s, In 5p, Bi 6s and Bi 6p. A shell may have gaps between its marks, so its centre is a mean and needn't be a level. Weight in a distant band can pull a mark far out, and the centre too.", "Densities of states are of both spins, and are converged to about 5%, except beside narrow peaks and in dips. Those at the Fermi level are averaged over about 0.1 eV, so beside a steep edge they take in its tail.", "The rest of the states lies in shells that aren't named, such as most elements' outer s, or in no orbital, as between the atoms. Most metals' empty p shells aren't projected on, so their neighbours' counts and shares take in part of that weight.", "These states are calculated without spin–orbit coupling, which would split Bi 6p and In 5p."], "values": {"filled_shells": {"Pd 4d": {"electrons_per_atom": 9.3, "centre_eV": -3.52, "lower_mark_eV": -4.9, "upper_mark_eV": -2.2}, "In 5s": {"electrons_per_atom": 1.3, "centre_eV": -4.74, "lower_mark_eV": -8.1, "upper_mark_eV": -0.9}, "In 5p": {"electrons_per_atom": 1.7, "centre_eV": null, "lower_mark_eV": null, "upper_mark_eV": -0.6}, "Bi 6s": {"electrons_per_atom": 1.7, "centre_eV": -10.76, "lower_mark_eV": -12.0, "upper_mark_eV": -4.3}, "Bi 6p": {"electrons_per_atom": 3.1, "centre_eV": -3.0, "lower_mark_eV": -6.5, "upper_mark_eV": -0.7}}, "states_at_the_fermi_level_per_eV_per_atom": 0.39, "mean_states_per_eV_per_atom_in_ranges_from_the_fermi_level": {"−1.5 to 0 eV": 0.43, "−0.3 to 0 eV": 0.41, "0 to 0.3 eV": 0.4, "0 to 1.5 eV": 0.44}, "shares_at_the_fermi_level_percent": {"In 5p": 43, "In 5s": 23, "Bi 6p": 22, "Pd 4d": 5, "Bi 6s": 3, "the rest": 3}, "states_at_the_fermi_level_per_eV_per_atom_of_its_element": {"Pd 4d": 0.16, "In 5s": 0.14, "In 5p": 0.26, "Bi 6s": 0.056, "Bi 6p": 0.4}}, "structure": {"cell": {"a": 7.977, "c": 4.259}, "sites": [["Pd", "1a", 0, 0, 0], ["In", "3f", 0.3622, 0, 0], ["In", "3g", 0.7651, 0, 0.5], ["Bi", "2d", "1/3", "2/3", 0.5]], "relaxed_in": "r²SCAN+rVV10", "starting_structure": "a calculated one from the Alexandria database"}, "ground_state": {"method": "r²SCAN+rVV10", "program": "our DFT code", "energy_above_hull_meV_per_atom": 72, "magnetic_order": "none"}, "notes_on_the_results": {"notes": ["Part of In 5p lies far down, among the s bands, which pull its lower mark down to −9.6 eV, and can pull its centre too, which comes out at −3.65 eV, so neither is given as a value.", "Within 1.5 eV of the Fermi level the density of states, per eV and atom and averaged over about 0.1 eV, is highest (0.51) at −0.75 eV. Within 1.5 eV of the Fermi level it is lowest (0.35) at −1.00 eV."]}, "run_times": {"this_property": ["Our DFT code, r²SCAN+rVV10 single point with density of states (9 atoms, 200 k-points, 1,600-point k-mesh for the density of states): 32 s on 16 vCPUs (AMD EPYC)."]}}